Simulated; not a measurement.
{"series": "SiH2Cl* → SiH2* + Cl*, on the clean faces of conductors", "what_changes": "the face", "about": "These values are gathered from the members' own records, and the series may have further members that aren't given here. A pair of members is compared in the methods that have both. The methods disagree on it if two put it in opposite orders, each by more than any stated margin, and it's otherwise too close to tell if one is within that margin. Signs are counted likewise. A percentage is null where the mean size is within the margin. Agreement between methods doesn't show that they're right.", "quantities": [{"quantity": "the reaction's energy, in eV", "methods_and_checks": ["Plane-wave PAW DFT. rev-vdW-DF2 made the structures and vibrations, from starts that learned potentials proposed, and r²SCAN+rVV10, optB88-vdW and RPBE are single points on those structures. optB88-vdW is close kin to rev-vdW-DF2, so their agreement shows little, and RPBE has no dispersion, so it binds large fragments too weakly. A star marks what is adsorbed. Each fragment is alone in its cell on a clean face, where a film that grows is crowded and rough. Energies are electronic, with no zero-point energy unless they say so. Against 9 binding energies of H, O and small molecules on Ru, Rh and Ir, derived from measurements, the mean absolute error was 0.33 eV (29% of the mean size) in rev-vdW-DF2, 0.49 (43%) in r²SCAN+rVV10, 0.33 (29%) in optB88-vdW and 0.29 (25%) in RPBE. In rev-vdW-DF2, all of them were too strong. RPBE's error is mostly that of NH₃ and two alkanes, which it binds too weakly or not at all. In rev-vdW-DF2, 7 differences between them of over 0.2 eV (0.61 on average) were 25% off, and 100% had the right sign. So rev-vdW-DF2 missed our pass mark (0.2 eV and 25%, with differences under 50% off and 85% right in sign). Trends between faces are barely tested. No measured case had a halogen, a precursor or a large ligand, or was on Mo or a compound."], "members": [{"member": "C49-TiSi₂(021)", "rev-vdW-DF2": -0.33, "r²SCAN+rVV10": -0.45, "optB88-vdW": -0.24, "RPBE": -0.11}, {"member": "C54-TiSi₂(111)", "rev-vdW-DF2": 0.0, "r²SCAN+rVV10": -0.04, "optB88-vdW": 0.05, "RPBE": 0.04}, {"member": "C54-TiSi₂(131)", "rev-vdW-DF2": -0.92, "r²SCAN+rVV10": -0.95, "optB88-vdW": -0.97, "RPBE": -0.85}, {"member": "CoSi(100)", "rev-vdW-DF2": 0.16, "r²SCAN+rVV10": 0.08, "optB88-vdW": 0.16, "RPBE": 0.1}, {"member": "CoSi₂(110)", "rev-vdW-DF2": 0.01, "r²SCAN+rVV10": -0.08, "optB88-vdW": 0.1, "RPBE": 0.11}, {"member": "CoSi₂(111)", "rev-vdW-DF2": 0.02, "r²SCAN+rVV10": -0.18, "optB88-vdW": 0.08, "RPBE": 0.12}, {"member": "CsCl-type RuSi(110)", "rev-vdW-DF2": 0.65, "r²SCAN+rVV10": 0.76, "optB88-vdW": 0.64, "RPBE": 0.8}, {"member": "Cu(111)", "rev-vdW-DF2": 0.03, "r²SCAN+rVV10": -0.17, "optB88-vdW": 0.08, "RPBE": 0.24}, {"member": "HfSi(210)", "rev-vdW-DF2": -0.41, "r²SCAN+rVV10": -0.45, "optB88-vdW": -0.44, "RPBE": -0.49}, {"member": "Ir(111)", "rev-vdW-DF2": -0.25, "r²SCAN+rVV10": -0.36, "RPBE": -0.1}, {"member": "IrSi(011)", "rev-vdW-DF2": -0.28, "r²SCAN+rVV10": -0.37, "optB88-vdW": -0.31, "RPBE": -0.33}, {"member": "MnP-type RhSi(011)", "r²SCAN+rVV10": -0.15, "optB88-vdW": -0.2, "RPBE": -0.21}, {"member": "Mo(110)", "rev-vdW-DF2": -0.98, "r²SCAN+rVV10": -1.05, "optB88-vdW": -1.0, "RPBE": -0.71}, {"member": "Mo(111)", "rev-vdW-DF2": -0.74, "r²SCAN+rVV10": -0.85, "optB88-vdW": -0.75, "RPBE": -0.66}, {"member": "Mo(321)", "rev-vdW-DF2": -1.09, "r²SCAN+rVV10": -1.18, "optB88-vdW": -1.11, "RPBE": -1.06}, {"member": "Mo₃Si(110)", "rev-vdW-DF2": -0.08, "r²SCAN+rVV10": -0.1, "optB88-vdW": -0.04, "RPBE": 0.08}, {"member": "Mo₅Si₃(110)", "rev-vdW-DF2": -0.13, "r²SCAN+rVV10": -0.1, "optB88-vdW": -0.15, "RPBE": 0.03}, {"member": "NbSi₂(10-12)", "rev-vdW-DF2": -0.53, "r²SCAN+rVV10": -0.55, "optB88-vdW": -0.53, "RPBE": -0.47}, {"member": "Ni(111)", "r²SCAN+rVV10": -0.41, "optB88-vdW": -0.31, "RPBE": -0.02}, {"member": "NiSi(010)", "rev-vdW-DF2": -0.69, "r²SCAN+rVV10": -0.92, "optB88-vdW": -0.66, "RPBE": -0.59}, {"member": "NiSi(111)", "rev-vdW-DF2": -0.5, "r²SCAN+rVV10": -0.61, "optB88-vdW": -0.46, "RPBE": -0.47}, {"member": "NiSi₂(111)", "rev-vdW-DF2": -0.1, "optB88-vdW": -0.03, "RPBE": -0.01}, {"member": "PtSi(011)", "rev-vdW-DF2": -0.34, "r²SCAN+rVV10": -0.46, "optB88-vdW": -0.27}, {"member": "Rh(211)", "rev-vdW-DF2": -0.68, "optB88-vdW": -0.62, "RPBE": -0.5}, {"member": "Ru(0001)", "rev-vdW-DF2": -0.56, "r²SCAN+rVV10": -0.59, "optB88-vdW": -0.55, "RPBE": -0.24}, {"member": "ScSi(010)", "rev-vdW-DF2": -1.11, "r²SCAN+rVV10": -1.26, "optB88-vdW": -1.08, "RPBE": -1.15}, {"member": "TaSi₂(10-12)", "rev-vdW-DF2": -0.43, "r²SCAN+rVV10": -0.49, "optB88-vdW": -0.44, "RPBE": -0.32}, {"member": "TiSi(210)", "r²SCAN+rVV10": -0.16, "optB88-vdW": -0.17, "RPBE": -0.19}, {"member": "Ti₅Si₃(0001)", "note": "SiH2Cl* has no spin in r²SCAN+rVV10, which would make the slab a stronger magnet. Its energy includes rev-vdW-DF2's change with spin less the clean slab's, of -0.01 eV. SiH2Cl* had the program's warning on its electronic state: unconfirmed state. Cl* has no spin in r²SCAN+rVV10, which would make the slab a stronger magnet. Its energy includes rev-vdW-DF2's change with spin less the clean slab's, of -0.03 eV. Cl* had the program's warning on its electronic state: unconfirmed state. SiH2* has no spin in r²SCAN+rVV10, which would make the slab a stronger magnet. Its energy includes rev-vdW-DF2's change with spin less the clean slab's, of -0.01 eV. SiH2* had the program's warning on its electronic state: unconfirmed state.", "rev-vdW-DF2": -1.08, "r²SCAN+rVV10": -1.09, "optB88-vdW": -1.06, "RPBE": -0.85}, {"member": "W(110)", "rev-vdW-DF2": -0.8, "r²SCAN+rVV10": -0.89, "optB88-vdW": -0.78, "RPBE": -0.55}, {"member": "ZrSi₂(021)", "rev-vdW-DF2": -0.61, "r²SCAN+rVV10": -0.69, "optB88-vdW": -0.5, "RPBE": -0.41}, {"member": "hexagonal MoSi₂(10-11)", "note": "SiH2Cl* has a pose 0.18 eV lower in rev-vdW-DF2 that counts as broken, though its Si–H distance is only 2.19 Å, so its energy depends on where a bond is taken to end.", "rev-vdW-DF2": -0.54, "r²SCAN+rVV10": -0.7, "optB88-vdW": -0.55, "RPBE": -0.4}, {"member": "tetragonal MoSi₂(110)", "r²SCAN+rVV10": -0.58, "optB88-vdW": -0.5, "RPBE": -0.38}, {"member": "tetragonal MoSi₂(112)", "rev-vdW-DF2": -0.46, "r²SCAN+rVV10": -0.54, "optB88-vdW": -0.38, "RPBE": -0.33}, {"member": "tetragonal WSi₂(112)", "r²SCAN+rVV10": -0.63, "optB88-vdW": -0.44, "RPBE": -0.38}, {"member": "δ-Ni₂Si(100)", "rev-vdW-DF2": 0.19, "r²SCAN+rVV10": 0.22, "optB88-vdW": 0.17}]}, {"quantity": "the barrier, as the rise from the reactants to the highest of them, the top and the products, in eV"}]}